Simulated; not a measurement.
{"formula": "KHC5O4S2", "space_group": "P2_1/c", "property": "refractive index and optical absorption", "method": {"name": "r²SCAN+rVV10 by independent particles, moved to HSE06's gap, without excitons, local fields, phonons or spin–orbit coupling", "program": "dft", "known_error": "In our tests on 54 crystals with direct gaps over 1.2 eV, it missed the refractive index measured below the gap by 3% on average, while Abbe numbers were about a quarter too high, and absorption near the edge was often only half the measured."}, "notes": ["Local fields, which are strong in a molecule or a molecular ion, would lower the index most along its bonds, and can halve the birefringence, though they hardly changed a carbonate's.", "The onsets share the error of HSE06's gap. In our tests on 150 semiconductors to which it gave 1 to 4 eV, HSE06 missed the measured gap by 0.3 eV on average, and was up to about 1 eV too narrow in ionic ones."], "caution": "The crystal's structure or ground state is in some doubt; see the notes after the results.", "structure": {"cell": {"a": 8.82, "b": 3.884, "c": 23.559, "beta": 109.11}, "sites": [["K", "4e", 0.0815, 0.0369, 0.1837], ["H", "4e", 0.4664, 0.7475, 0.7952], ["C", "4e", 0.2657, 0.5458, 0.8183], ["C", "4e", 0.3433, 0.0276, 0.6468], ["C", "4e", 0.3905, 0.1014, 0.372], ["C", "4e", 0.4474, 0.609, 0.1137], ["C", "4e", 0.4941, 0.0804, 0.9739], ["O", "4e", 0.1235, 0.0342, 0.3113], ["O", "4e", 0.1996, 0.5477, 0.1285], ["O", "4e", 0.3074, 0.7412, 0.7827], ["O", "4e", 0.4042, 0.2259, 0.6931], ["S", "4e", 0.3091, 0.2027, 0.9218], ["S", "4e", 0.3378, 0.6848, 0.5472]], "relaxed_in": "r²SCAN+rVV10", "starting_structure": "a calculated one from the Materials Cloud three-dimensional crystals database, as copied in the data set Massive Atomic Diversity"}, "values": {"refractive_index_at_long_wavelengths": 1.89, "electronic_permittivity": 3.59, "refractive_index_at_589_nm": 1.95, "refractive_index_at_589_nm_by_polarisation": {"along b": 1.75, "at 13° from c": 1.99, "at 32° from a": 2.1}, "birefringence_at_long_wavelengths": 0.376, "birefringence_at_589_nm": 0.352, "abbe_number": null, "onset_of_direct_absorption_at_1_per_μm_eV": 1.65, "onset_above_band_gap_eV": 0.0, "onset_of_direct_absorption_at_10_per_μm_eV": 3.77, "direct_absorption_at_589_nm_per_μm": 3.0, "efficiency_of_an_ideal_solar_cell_0.5_μm_thick_by_direct_absorption_percent": 23.5}, "ground_state": {"method": "r²SCAN+rVV10", "program": "dft", "energy_above_hull_meV_per_atom": 195, "magnetic_order": "none"}, "notes_on_the_results": {"notes": ["Every transition is moved up by 0.66 eV, which makes the least direct gap 1.65 eV, as in HSE06. That is also its band gap.", "The transition across r²SCAN+rVV10's least direct gap, at Γ, is weak: its Kane energy 2|p|²/m is 0.07 eV, as a mean over polarisations. Several states lie at each end, and the Kane energy is summed over those at one end. The first transition at that point whose mean Kane energy is 1 eV or more lies 2.13 eV higher.", "Some polarisation reaches 1 per μm at 1.65 eV, and each has done so by 2.84 eV. But they don't all reach it at once until 3.75 eV.", "Up to 9 eV, the mean ε₂, smoothed by 0.1 eV, has 8 peaks, of which the lowest in energy and the most prominent are 0.69 at 1.8 eV, 4.4 at 4.2 eV, 2.7 at 5.3 eV and 4.4 at 8.6 eV.", "Light of 589 nm lies above the direct gap, so the index there is the real part of a complex one, which we haven't tested and which can change fast with the wavelength. The mean index doesn't rise from 656 nm to 486, where it is 1.93 and 1.88, so it has no Abbe number.", "Sunlight (AM1.5G) offers 24.0 mA/cm² above the band gap of 1.65 eV, of which a film 500 nm thick on a mirror, with no reflection at its front, absorbs 18.9. With only the radiative loss of a perfect absorber with that gap, a film's efficiency would be 23.5%.", "The remaining notes are on the crystal's structure and ground state.", "At its size, the gap in r²SCAN+rVV10 is typically 20 to 40% too narrow, by our tests, and can be under half the real one."]}, "run_times": {"this_property": ["HSE06 single point with band energies (52 atoms, 21 k-points, bands at 7 k-points): 53 s on 32 vCPUs (Intel Xeon).", "r²SCAN+rVV10 single point with independent-particle optics (52 atoms, 56 k-points, 28-point k-mesh for the optics, 292 bands, k·p interpolation between the k-points): 1.8 min on 16 vCPUs (Intel Xeon).", "r²SCAN+rVV10 single point with independent-particle optics (52 atoms, 56 k-points, 1 k-point for the optics, 67 empty bands): 47 s on 16 vCPUs (Intel Xeon).", "Together these used 70 vCPU-minutes."]}}